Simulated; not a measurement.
{"formula": "Mn2P3O10", "space_group": "P-1", "property": "refractive index and optical absorption", "method": {"name": "r²SCAN+U by independent particles, moved to HSE06's gap, without excitons, local fields, phonons or spin–orbit coupling", "program": "dft", "known_error": "We have no test on magnets, and in our tests on 54 other crystals with direct gaps over 1.2 eV, it missed the refractive index measured below the gap by 3% on average."}, "notes": ["In a magnet one shift for all transitions is crude, and those within an ion's own shell, which colour many such crystals, are missing.", "The onsets share the error of HSE06's gap. In our tests on 44 magnetic insulators of 3d metals, HSE06 missed the measured gap, mostly an edge of absorption, by 0.7 eV on average, and was usually too wide.", "Coordinates of k are in the reciprocal axes of the conventional cell.", "The remaining notes are on the crystal's structure and ground state.", "In our tests on oxides, the gap in r²SCAN with a U missed measured ones by 0.5 eV on average, and was about as often too wide as too narrow.", "r²SCAN+U can choose the wrong magnetic order, or give one to a crystal that really has none."], "structure": {"cell": {"a": 7.787, "b": 8.437, "c": 8.474, "alpha": 62.84, "beta": 70.95, "gamma": 72.26}, "sites": [["Mn", "2i", 0.0164, 0.2117, 0.2359], ["Mn", "2i", 0.4801, 0.741, 0.7995], ["P", "2i", 0.1887, 0.1017, 0.5668], ["P", "2i", 0.2262, 0.1051, 0.8895], ["P", "2i", 0.2949, 0.4064, 0.906], ["O", "2i", 0.0272, 0.181, 0.4743], ["O", "2i", 0.0733, 0.1194, 0.0496], ["O", "2i", 0.1268, 0.1743, 0.7272], ["O", "2i", 0.1332, 0.5369, 0.8329], ["O", "2i", 0.207, 0.8918, 0.6629], ["O", "2i", 0.2466, 0.3024, 0.1183], ["O", "2i", 0.3501, 0.2515, 0.8278], ["O", "2i", 0.3507, 0.9268, 0.9137], ["O", "2i", 0.3686, 0.1577, 0.4551], ["O", "2i", 0.4667, 0.4794, 0.8586]], "relaxed_in": "r²SCAN+U (U = 1.7 eV on Mn)", "starting_structure": "a calculated one from the Alexandria database"}, "values": {"refractive_index_at_long_wavelengths": 1.64, "electronic_permittivity": 2.68, "refractive_index_at_589_nm": 1.73, "refractive_index_at_589_nm_by_polarisation": {"at 49° from b": 1.6, "at 6° from c": 1.63, "at 34° from a": 1.93}, "birefringence_at_long_wavelengths": 0.198, "birefringence_at_589_nm": 0.339, "abbe_number": null, "onset_of_direct_absorption_at_1_per_μm_eV": 2.61, "onset_above_band_gap_eV": 0.09, "onset_of_direct_absorption_at_10_per_μm_eV": 2.77, "direct_absorption_at_589_nm_per_μm": 0, "efficiency_of_an_ideal_solar_cell_0.5_μm_thick_by_direct_absorption_percent": 10.0}, "ground_state": {"method": "r²SCAN+U", "program": "dft", "energy_above_hull_meV_per_atom": 43, "magnetic_order": "ferromagnetic"}, "notes_on_the_results": {"notes": ["Every transition is moved up by 1.23 eV, which makes the least direct gap 2.56 eV, as in HSE06. The band gap in HSE06 is 2.52 eV, and without phonons nothing is absorbed between the two.", "The transition across r²SCAN+U's least direct gap, at the zone-boundary point k = (0, 0.5, 0.5), is forbidden or nearly so: its Kane energy 2|p|²/m is under 0.01 eV. No transition at that point up to 3.0 eV higher has a mean Kane energy of 1 eV.", "Some polarisation reaches 1 per μm at 2.56 eV, and at 2.79 eV all of them do, a spread of 0.23 eV. The first polarisation lies at 13° from b and the last at 39° from c, 80° apart.", "Up to 10 eV, the mean ε₂, smoothed by 0.1 eV, has peaks of 2.2 at 2.9 eV, 0.91 at 6.8 eV and 1.1 at 8.8 eV.", "The mean index rises by 0.2014 from 656 to 486 nm, for an Abbe number of 3.6, which doesn't count, since the crystal absorbs at or near those wavelengths.", "Sunlight (AM1.5G) offers 5.9 mA/cm² above the band gap of 2.52 eV, of which a film 500 nm thick on a mirror, with no reflection at its front, absorbs 4.9. With only the radiative loss of a perfect absorber with that gap, a film's efficiency would be 10.0%.", "The remaining notes are on the crystal's structure and ground state.", "The crystal's relaxation began in space group C2/c with 30 atoms in the primitive cell, and didn't keep that symmetry."]}, "run_times": {"this_property": ["HSE06 single point with band energies (30 atoms, 3×3×3 k-mesh, bands at 8 k-points, spin-polarised): 70 s on 32 vCPUs (AMD EPYC).", "r²SCAN+U single point with independent-particle optics (30 atoms, 100 k-points, 230 bands, k·p interpolation between the k-points, spin-polarised): 3.4 min on 16 vCPUs (AMD EPYC).", "r²SCAN+U single point with independent-particle optics (30 atoms, 100 k-points, 1 k-point for the optics, 60 empty bands, spin-polarised): 1.7 min on 16 vCPUs (AMD EPYC).", "Together these used 2.0 vCPU-hours."]}}